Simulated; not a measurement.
{"formula": "AlOCl", "space_group": "Pmmn", "property": "band gap under pressure", "method": {"name": "r²SCAN+rVV10, from cells of slightly less and more volume with the shape and atoms relaxed, at 0 K", "program": "dft", "known_error": "In our tests of r²SCAN on nine mostly stiff crystals without moments, the gap's dE/d ln V was on average 1.0 eV from the measured one and its dE/dP 7 meV per GPa, though a soft crystal's error per GPa can be many times that."}, "notes": ["Its molecules, chains or layers are only weakly bound to one another, so the modulus, and any slope per GPa, is rough.", "The remaining notes are on the crystal's structure and ground state.", "The gap in r²SCAN+rVV10 is typically 20 to 30% too narrow, by our tests."], "caution": "Some of these results are doubtful; see the notes after them.", "values": {"gap_slope_with_pressure_meV_per_GPa": null, "gap_slope_with_log_volume_eV": null, "least_direct_gap_slope_with_log_volume_eV": null, "hydrostatic_bulk_modulus_GPa": 33.3}, "structure": {"origin_choice": 2, "cell": {"a": 3.142, "b": 3.612, "c": 7.787}, "sites": [["Al", "2a", 0.25, 0.25, 0.1056], ["O", "2b", 0.25, 0.75, 0.0496], ["Cl", "2b", 0.25, 0.75, 0.6797]], "relaxed_in": "r²SCAN+rVV10", "starting_structure": "a calculated one from the Materials Project"}, "ground_state": {"method": "r²SCAN+rVV10", "program": "dft", "energy_above_hull_meV_per_atom": 5, "band_gap_eV": 6.64, "magnetic_order": "none"}, "notes_on_the_results": {"notes": ["With 2% less and more volume (steps of 0.02 in ln V), and the shape and atoms relaxed, the pressure changes by +0.77 and −0.56 GPa, which is a bulk modulus of 33.3 GPa. Each 1% of volume changes a by 0.08%, b by 0.07% and c by 0.85%.", "The r²SCAN+rVV10 gap changes by +68 meV when squeezed and by −58 meV when stretched. Those make no single slope. The squeezed side alone gives a dE/d ln V of −3.40 eV and the stretched side −2.88, and neither counts as a result.", "The least direct gap changes by +53 meV when squeezed and by −43 meV when stretched. Those make no single slope. The squeezed side alone gives a dE/d ln V of −2.63 eV and the stretched side −2.16, and neither counts as a result.", "The remaining notes are on the crystal's structure and ground state.", "An estimate puts this formula's other structure higher. It rests on a stored DFT result in the DFT code's r²SCAN, shifted by a fit to the scale of the DFT code's r²SCAN+rVV10. Only the shift depends on a structure that a learned potential relaxed."]}, "run_times": {"this_property": ["r²SCAN+rVV10 relaxation in a fixed cell, 6 runs (6 atoms, 400 k-points): from 5 s (3 steps) to 15 s (4 steps) on 16 vCPUs (AMD EPYC), summing to 46 s.", "r²SCAN+rVV10 single point with band energies, 3 runs (6 atoms, bands at 80 k-points): from 7 s to 8 s (both of those: 100 k-points) on 4 vCPUs (AMD EPYC), summing to 23 s.", "Together these used 14 vCPU-minutes."]}}